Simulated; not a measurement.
{"formula": "LaPdCuSi2", "space_group": "I-4m2", "property": "electric field gradients and quadrupole couplings", "method": {"name": "r²SCAN", "program": "our DFT code", "known_error": "In our tests on 74 crystals, 83 quadrupole couplings of various elements lay typically 10% from the measured ones, and within 25% four times in five, though small ones can be far off."}, "notes": ["The gradients are for atoms at rest. Vzz is the tensor's principal value of largest size. A coupling is the size of eQVzz/h, for the isotope's tabulated quadrupole moment Q (Stone, IAEA, INDC(NDS)-0833, 2021).", "The gradient at Pd is what is left of large parts that cancel. In our repeats of gradients over 0.3 × 10²¹ V/m² that passed our other checks, our DFT code's and VASP's sizes differed by over a quarter at 3 of 36 sites of Pd and 12 of 55 of Pt."], "caution": "Some of these results are doubtful; see the notes after them.", "structure": {"cell": {"a": 4.225, "c": 9.932}, "sites": [["La", "2a", 0, 0, 0], ["Pd", "2c", 0, 0.5, 0.25], ["Cu", "2d", 0, 0.5, 0.75], ["Si", "4e", 0, 0, 0.3777]], "relaxed_in": "r²SCAN", "starting_structure": "a calculated one, made by putting other elements into a structure from the Materials Project or the Crystallography Open Database and relaxing it with the learned potential PET-OMat"}, "values": {"sites": {"La": {"Vzz_1e21_V_per_m2": 1.4, "asymmetry": 0.0, "isotope": "139La", "quadrupole_coupling_size_MHz": 6.96, "highest_NQR_line_MHz": 1.49}, "Pd": {"Vzz_1e21_V_per_m2": -0.65, "asymmetry": 0.0, "isotope": "105Pd", "quadrupole_coupling_size_MHz": 10.4, "highest_NQR_line_MHz": 3.13}, "Cu": {"Vzz_1e21_V_per_m2": -0.22, "asymmetry": 0.0, "Vzz_axis": "along c", "isotope": "63Cu", "quadrupole_coupling_size_MHz": 1.15, "highest_NQR_line_MHz": 0.576}, "Si": {"Vzz_1e21_V_per_m2": 1.81, "asymmetry": 0.19}}}, "ground_state": {"method": "r²SCAN", "program": "our DFT code", "energy_above_hull_meV_per_atom": 0, "magnetic_order": "none"}, "notes_on_the_results": {"notes": ["At Cu, a coarser mesh of k-points changes the gradient by 10%.", "By Löwdin's projections, Cu's d orbitals hold 9.69 electrons, and dxy + dx²−y² − (dxz + dyz)/2 − dz² is +0.02, with z along the axis of Vzz. These counts move charge from anions to cations, so they compare only between sites with like neighbours, and to about 0.03 electron. A positive imbalance makes Vzz more positive, but uneven p orbitals, which aren't counted, often outweigh it.", "At La, Pd and Si, a coarser mesh of k-points may change the gradient by up to a quarter, or by 0.04 × 10²¹ V/m² where it is small."]}, "run_times": {"this_property": ["Our DFT code, r²SCAN single point with electric field gradients, 2 runs (5 atoms): 21 s (2,025 k-points) and 38 s (4,500 k-points) on 4 vCPUs (AMD EPYC).", "Our DFT code, r²SCAN single point (5 atoms, 972 k-points): 16 s on 4 vCPUs (AMD EPYC).", "Together these used 5.0 vCPU-minutes."]}}